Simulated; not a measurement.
{"material": "Mo(110) on Sn-ended Ti₂SnC(0001) (211 MAX structure)", "family": "metal films on conducting carbides and nitrides", "design": {"metal": "Mo(110)", "substrate": "Ti2SnC(0001):Sn"}, "interface": "Mo(110) on Sn-ended Ti₂SnC(0001) (211 MAX structure)", "metal_structure": "bcc", "model": "A clean film on a clean face, at 0 K. It is strained to a common cell with at least six of its atoms to a layer, and never to a smaller one or a multiple of that, even where the two lattices match, so it usually meets the face at many different sites. The work of adhesion is the work to part them, or twice the metal's surface energy if that is less. The contact angle follows from it by the Young–Dupré equation.", "method": "r²SCAN+rVV10 with PAW at 450 eV, in the DFT code. The learned potential PET-MAD searched for the face's reconstruction and the film's placing, and DFT relaxed the lowest that it found, with the ceramic's lower half held and the film's outer layers rigid. There is no dipole correction. Each material's crystal and surface energy, and an insulator's band edges, were calculated once beforehand, and aren't among this design's timed runs.", "check_against_measurements": {"summary": "The work of adhesion was compared with published wetting, mostly read at second hand (Samsonov 1980, Xiao 1996, Nicholas 1998, Frage 2002, and others). Nearly all is of liquid drops, whose works were divided by 0.78, the median ratio of the liquids' measured tensions to the calculated surface energies. Only six pairs on these crystals were scored, too few for a verdict. Changes between Ag, Cu, Co and Ni on TiN were 0.89 J/m² off, against 1.68 for predicting none. The one change of substrate was 2.7 J/m² off, against a single doubtful angle for Co on ZrN, so the least change is supported only for a change of metal. On TiN and TiC, Ag, Cu, Co and Sn came out 0.5 to 1.2 J/m² too high. Pairs that reacted in the laboratory or were disputed were left out, though some are allowed here, such as Co on TiC. The angle was not scored, and the height is unchecked. Those six are all on the rock salt structure. Two that were found later, Cu on Mo₂C and Ag on Ti₂SnC, were missed by 0.1 and 0.2 J/m². The second was calculated to wet fully, so its value is just twice silver's surface energy. The other structures are unchecked, as are films of Sb, Bi and compounds.", "properties": {"work of adhesion": {"bar": "missed, with an error in a change of 1.30 J/m² where at most 0.45 was allowed, on 4 independent changes where 8 were needed", "least_change_taken_as_resolved": "1.5 J/m²"}}}, "warnings": ["This face's ending names its highest atoms, or an ionic crystal's highest cation, which needn't make up its whole outer plane."], "work_of_adhesion_J_per_m2": 3.48, "work_to_part_J_per_m2": 3.48, "work_to_part_before_sides_relax_J_per_m2": 3.68, "work_to_part_by_PET_MAD_J_per_m2": 2.92, "given_back_as_sides_relax_J_per_m2": {"film": 0.09, "ceramic": 0.11}, "contact_angle_degrees": 88, "metal_surface_energy_J_per_m2": 3.37, "ceramic_surface_energy_mean_of_both_faces_J_per_m2": 2.21, "first_layer_above_highest_ceramic_atom_angstrom": 2.38, "first_layer_to_nearest_ceramic_atom": {"Mo–Ti": {"least_angstrom": 4.76, "mean_angstrom": 4.97, "film_atoms": 6, "film_atoms_near_the_least": 6, "near_means_within_angstrom": 0.35}, "Mo–C": {"least_angstrom": 5.88, "mean_angstrom": 6.05, "film_atoms": 6, "film_atoms_near_the_least": 6, "near_means_within_angstrom": 0.35}, "Mo–Sn": {"least_angstrom": 2.71, "mean_angstrom": 2.77, "film_atoms": 6, "film_atoms_near_the_least": 6, "near_means_within_angstrom": 0.35}}, "in_the_top_angstrom_of_a_cell_of_the_bare_face": "1 Sn", "area_angstrom2": 43.1, "film_principal_strains": [0.0247, 0.004], "angle_as_laid_between_film_shortest_in_plane_bond_and_face_shortest_repeat_degrees": 19.1, "k_mesh": [5, 3, 1], "crystals": ["Ti₂SnC is indexed in P63/mmc, with a = 3.156 Å, c = 13.692 Å, as DFT relaxed it. It started from the Materials Project's entry mp-3871, which PET-MAD relaxed first."], "structure_relaxed_by_PET_MAD": {"cell_angstrom": [[0.0, 5.467, 0.0], [-7.89, 2.733, 0.0], [0.0, 0.0, 31.578]], "elements": ["Ti", "Ti", "Ti", "Ti", "Ti", "C", "C", "C", "C", "C", "Ti", "Ti", "Ti", "Ti", "Ti", "Sn", "Sn", "Sn", "Sn", "Sn", "Ti", "Ti", "Ti", "Ti", "Ti", "C", "C", "C", "C", "C", "Ti", "Ti", "Ti", "Ti", "Ti", "Sn", "Sn", "Sn", "Sn", "Sn", "Mo", "Mo", "Mo", "Mo", "Mo", "Mo", "Mo", "Mo", "Mo", "Mo", "Mo", "Mo", "Mo", "Mo", "Mo", "Mo", "Mo", "Mo", "Mo", "Mo", "Mo", "Mo", "Mo", "Mo"], "positions_angstrom": [[-4.734, 4.556, 5.5], [-6.312, 7.289, 5.5], [-7.89, 4.556, 5.5], [-1.578, 4.556, 5.5], [-3.156, 1.822, 5.5], [-4.734, 2.733, 6.545], [-6.312, 5.467, 6.545], [-7.89, 2.733, 6.545], [-1.578, 2.733, 6.545], [-3.156, 5.467, 6.545], [-3.156, 3.645, 7.696], [-4.734, 6.378, 7.696], [-6.312, 3.645, 7.696], [-7.89, 6.378, 7.696], [-1.578, 0.912, 7.696], [-4.734, 4.556, 10.012], [-6.312, 7.289, 10.012], [0.0, 1.822, 10.012], [-1.578, 4.556, 10.012], [-3.156, 1.822, 10.012], [-3.155, 3.647, 12.351], [-4.735, 6.377, 12.348], [-6.31, 3.643, 12.347], [-0.004, 3.648, 12.349], [-1.579, 0.917, 12.348], [-4.738, 2.727, 13.474], [-6.308, 5.464, 13.468], [-0.002, 5.468, 13.472], [-1.579, 2.738, 13.48], [-3.157, 5.472, 13.471], [-4.726, 4.547, 14.583], [-6.321, 7.279, 14.582], [-7.883, 4.558, 14.567], [-1.585, 4.573, 14.586], [-3.162, 1.825, 14.578], [-3.137, 3.619, 17.064], [-4.761, 6.301, 16.915], [-6.228, 3.617, 16.942], [-7.973, 6.383, 16.958], [-1.513, 0.988, 16.917], [-9.648, 10.866, 19.392], [-9.695, 8.124, 19.448], [-7.104, 9.053, 19.526], [-7.048, 6.359, 19.523], [-12.336, 10.012, 19.467], [-12.408, 12.742, 19.351], [-11.021, 11.808, 21.609], [-11.026, 9.063, 21.587], [-8.404, 9.982, 21.653], [-8.405, 7.233, 21.638], [-5.747, 8.181, 21.633], [-5.756, 5.428, 21.659], [-9.708, 10.891, 23.855], [-9.708, 8.158, 23.855], [-7.078, 9.069, 23.855], [-7.078, 6.336, 23.855], [-12.338, 9.98, 23.855], [-12.338, 12.713, 23.855], [-11.023, 11.802, 26.078], [-11.023, 9.069, 26.078], [-8.393, 9.98, 26.078], [-8.393, 7.247, 26.078], [-5.763, 8.158, 26.078], [-5.763, 5.424, 26.078]]}, "structure_relaxed_by_DFT": {"cell_angstrom": [[0.0, 5.467, 0.0], [-7.89, 2.733, 0.0], [0.0, 0.0, 31.578]], "elements": ["Ti", "Ti", "Ti", "Ti", "Ti", "C", "C", "C", "C", "C", "Ti", "Ti", "Ti", "Ti", "Ti", "Sn", "Sn", "Sn", "Sn", "Sn", "Ti", "Ti", "Ti", "Ti", "Ti", "C", "C", "C", "C", "C", "Ti", "Ti", "Ti", "Ti", "Ti", "Sn", "Sn", "Sn", "Sn", "Sn", "Mo", "Mo", "Mo", "Mo", "Mo", "Mo", "Mo", "Mo", "Mo", "Mo", "Mo", "Mo", "Mo", "Mo", "Mo", "Mo", "Mo", "Mo", "Mo", "Mo", "Mo", "Mo", "Mo", "Mo"], "positions_angstrom": [[-4.734, 4.556, 5.5], [-6.312, 7.289, 5.5], [-7.89, 4.556, 5.5], [-1.578, 4.556, 5.5], [-3.156, 1.822, 5.5], [-4.734, 2.733, 6.545], [-6.312, 5.467, 6.545], [-7.89, 2.733, 6.545], [-1.578, 2.733, 6.545], [-3.156, 5.467, 6.545], [-3.156, 3.645, 7.696], [-4.734, 6.378, 7.696], [-6.312, 3.645, 7.696], [-7.89, 6.378, 7.696], [-1.578, 0.912, 7.696], [-4.734, 4.556, 10.012], [-6.312, 7.289, 10.012], [0.0, 1.822, 10.012], [-1.578, 4.556, 10.012], [-3.156, 1.822, 10.012], [-3.164, 3.65, 12.329], [-4.744, 6.378, 12.326], [-6.316, 3.638, 12.323], [-0.014, 3.648, 12.325], [-1.591, 0.916, 12.325], [-4.748, 2.73, 13.45], [-6.317, 5.461, 13.433], [-0.014, 5.465, 13.444], [-1.589, 2.738, 13.458], [-3.169, 5.474, 13.445], [-4.736, 4.553, 14.548], [-6.331, 7.272, 14.541], [-7.885, 4.549, 14.521], [-1.598, 4.573, 14.552], [-3.174, 1.825, 14.546], [-3.14, 3.606, 17.004], [-4.774, 6.295, 16.855], [-6.24, 3.611, 16.864], [-7.966, 6.381, 16.886], [-1.494, 0.992, 16.864], [-9.638, 10.866, 19.34], [-9.707, 8.095, 19.372], [-7.094, 9.036, 19.439], [-7.04, 6.375, 19.44], [-12.308, 10.031, 19.382], [-12.393, 12.739, 19.303], [-11.017, 11.804, 21.541], [-11.011, 9.064, 21.51], [-8.398, 9.976, 21.557], [-8.388, 7.236, 21.56], [-5.749, 8.176, 21.552], [-5.735, 5.427, 21.555], [-9.7, 10.893, 23.736], [-9.7, 8.16, 23.736], [-7.069, 9.071, 23.736], [-7.069, 6.338, 23.736], [-12.33, 9.982, 23.736], [-12.33, 12.716, 23.736], [-11.014, 11.805, 25.958], [-11.014, 9.071, 25.958], [-8.384, 9.982, 25.958], [-8.384, 7.249, 25.958], [-5.754, 8.16, 25.958], [-5.754, 5.427, 25.958]]}, "run_times": ["search of a film's placings with PET-MAD (64 atoms): 36 s on 16 vCPUs (AMD EPYC).", "r²SCAN+rVV10 relaxation of a slab, 5 runs (24 to 64 atoms): 21 to 126 s each on 16 vCPUs (AMD EPYC)."]}